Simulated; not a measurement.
{"formula": "SrCa4Ir", "space_group": "Immm", "property": "Mössbauer parameters", "of": {"nucleus": "193Ir"}, "method": {"name": "r²SCAN", "program": "dft", "known_error": "These runs use's own PAW data, which differ from the ground state's."}, "notes": ["Spin–orbit coupling is left out, which can move the gradients at and beside Ir. In our tests it moved some heavy elements' by next to nothing, and Bi's in Bi₂Se₃ by over half."], "structure": {"cell": {"a": 6.338, "b": 7.962, "c": 18.245}, "sites": [["Sr", "4i", 0, 0, 0.2074], ["Ca", "4g", 0, 0.2184, 0], ["Ca", "4j", 0.5, 0, 0.3608], ["Ca", "8l", 0, 0.2413, 0.4023], ["Ir", "4f", 0.2829, 0.5, 0]], "relaxed_in": "r²SCAN", "starting_structure": "a calculated one from the Alexandria database"}, "values": {"sites": {"Ir": {"isomer_shift_mm_per_s": 1.73, "quadrupole_splitting_mm_per_s": -3.66, "Vzz_1e21_V_per_m2": -23.1, "asymmetry": 0.41, "Vzz_axis": "along a (towards a neighbouring Ir)"}}}, "ground_state": {"method": "r²SCAN", "program": "dft", "energy_above_hull_meV_per_atom": null, "magnetic_order": null}, "notes_on_the_results": {"notes": ["The parameters are for atoms at rest. Velocities are for the γ ray of 73 keV. The splitting has the sign of eQVzz, for the ground level's tabulated quadrupole moment Q of +751 mb (Stone, IAEA, INDC(NDS)-0833, 2021).", "By Löwdin's projections in the DFT code, Ir's d orbitals hold 8.31 electrons, and dxy + dx²−y² − (dxz + dyz)/2 − dz² is +0.13, with z along the axis of Vzz. These counts move charge from anions to cations, so they compare only between sites with like neighbours, and to about 0.03 electron. A positive imbalance makes Vzz more positive, but uneven p orbitals, which aren't counted, often outweigh it.", "The isomer shift is against Ir metal, from the density at the nucleus by a straight line that is fitted to the measured shifts of 7 sites. So few sites make the known error itself unsure, and five of them are complex ions, which we calculated in salts of our own choice.", "The remaining notes are on the crystal's structure and ground state.", "We don't give the energy above the hull, which is in doubt."]}, "run_times": {"this_property": ["r²SCAN single point with electric field gradients (12 atoms, 400 k-points): 96 s on 4 vCPUs (Intel Xeon).", "r²SCAN single point with electric field gradients on a coarser k-mesh as a check (12 atoms, 200 k-points): 54 s on 4 vCPUs (Intel Xeon).", "r²SCAN single point (12 atoms, 200 k-points): 12 s on 16 vCPUs (AMD EPYC).", "Together these used 13 vCPU-minutes."]}}